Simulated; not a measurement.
{"formula": "HfPt5Si", "space_group": "P4/mmm", "property": "electric field gradients and quadrupole couplings", "method": {"name": "r²SCAN", "program": "dft", "known_error": "These runs use's own PAW data, which differ from the ground state's."}, "notes": ["The gradients are for atoms at rest. Vzz is the tensor's principal value of largest size. A coupling is the size of eQVzz/h, for the isotope's tabulated quadrupole moment Q (Stone, IAEA, INDC(NDS)-0833, 2021). A site's number counts its element's sites in the structure's order.", "Spin–orbit coupling is left out, which can move the gradients at and beside Hf and Pt. In our tests it moved some heavy elements' by next to nothing, and Bi's in Bi₂Se₃ by over half."], "caution": "Some of these results are doubtful; see the notes after them.", "values": {"sites": {"Hf": {"Vzz_1e21_V_per_m2": -1.07, "asymmetry": 0.0, "isotope": "177Hf", "quadrupole_coupling_size_MHz": 87.1, "highest_NQR_line_MHz": 18.7}, "Pt1": {"Vzz_1e21_V_per_m2": -6.51, "asymmetry": 0.0, "Vzz_axis": "along c"}, "Pt2": {"Vzz_1e21_V_per_m2": -8.57, "asymmetry": 0.17, "Vzz_axis": "at right angles to c"}, "Si": {"Vzz_1e21_V_per_m2": 0.96, "asymmetry": 0.0}}}, "structure": {"cell": {"a": 3.998, "c": 6.92}, "sites": [["Hf", "1a", 0, 0, 0], ["Pt", "1c", 0.5, 0.5, 0], ["Pt", "4i", 0, 0.5, 0.2896], ["Si", "1d", 0.5, 0.5, 0.5]], "relaxed_in": "r²SCAN", "starting_structure": "a guess, made by putting other elements into another crystal's structure, and relaxing or resizing it with learned potentials"}, "ground_state": {"method": "r²SCAN", "program": "dft", "energy_above_hull_meV_per_atom": 0, "magnetic_order": "none"}, "notes_on_the_results": {"notes": ["By Löwdin's projections in the DFT code, Pt1's d orbitals hold 9.00 electrons, and dxy + dx²−y² − (dxz + dyz)/2 − dz² is −0.01, with z along the axis of Vzz; Pt2's d orbitals hold 8.99 electrons, and dxy + dx²−y² − (dxz + dyz)/2 − dz² is +0.07, with z along the axis of Vzz. These counts move charge from anions to cations, so they compare only between sites with like neighbours, and to about 0.03 electron. A positive imbalance makes Vzz more positive, but uneven p orbitals, which aren't counted, often outweigh it.", "The gradient at Pt1 and Pt2 is what is left of large parts that cancel.", "At Hf and Si, a coarser mesh of k-points may change the gradient by up to a quarter, or by 0.04 × 10²¹ V/m² where it is small.", "We haven't compared a gradient at Pt1 and Pt2 with measurement, so the known error doesn't cover it."]}, "run_times": {"this_property": ["r²SCAN single point with electric field gradients (7 atoms, 3,584 k-points): 57 s on 4 vCPUs (Intel Xeon).", "r²SCAN single point with electric field gradients on a coarser k-mesh as a check (7 atoms, 1,690 k-points): 24 s on 4 vCPUs (Intel Xeon).", "r²SCAN single point (7 atoms, 810 k-points): 22 s on 4 vCPUs (AMD EPYC).", "Together these used 6.9 vCPU-minutes."]}}